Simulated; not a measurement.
{"formula": "RuRhPt2", "space_group": "R3m", "property": "Mössbauer parameters", "of": {"nucleus": "99Ru"}, "method": {"name": "r²SCAN", "program": "dft", "known_error": "In our tests its isomer shifts missed 11 measured ones by 0.06 mm/s on average, of a range of 1.9."}, "notes": ["The parameters are for atoms at rest. Velocities are for the γ ray of 89.4 keV. The coupling is eQVzz, for the excited level's tabulated quadrupole moment Q of +231 mb (Stone, IAEA, INDC(NDS)-0833, 2021).", "The isomer shift is against Ru metal, from the density at the nucleus by a straight line that is fitted to the measured shifts of 11 sites. Four of those are complex ions, which we calculated in salts of our own choice. We haven't compared this nucleus's calculated couplings with measured ones.", "Spin–orbit coupling is left out, which can move the gradients at and beside Pt. In our tests it moved some heavy elements' by next to nothing, and Bi's in Bi₂Se₃ by over half."], "structure": {"cell": {"a": 2.727, "c": 26.979}, "sites": [["Ru", "3a", 0, 0, 0], ["Rh", "3a", 0, 0, 0.2567], ["Pt", "3a", 0, 0, 0.5047], ["Pt", "3a", 0, 0, 0.7496]], "relaxed_in": "r²SCAN", "starting_structure": "a calculated one from the Alexandria database"}, "values": {"sites": {"Ru": {"isomer_shift_mm_per_s": -0.1, "quadrupole_coupling_mm_per_s": 0.17, "Vzz_1e21_V_per_m2": 2.21, "asymmetry": 0, "Vzz_axis": "along c"}}}, "ground_state": {"method": "r²SCAN", "program": "dft", "energy_above_hull_meV_per_atom": 25, "magnetic_order": "none"}, "notes_on_the_results": {"notes": ["By Löwdin's projections, Ru's d orbitals hold 7.15 electrons, and dxy + dx²−y² − (dxz + dyz)/2 − dz² is +0.11, with z along the axis of Vzz. These counts move charge from anions to cations, so they compare only between sites with like neighbours, and to about 0.03 electron. A positive imbalance makes Vzz more positive, but uneven p orbitals, which aren't counted, often outweigh it."]}, "run_times": {"this_property": ["r²SCAN single point with electric field gradients (4 atoms, 21,296 k-points): 37 s on 16 vCPUs (AMD EPYC).", "r²SCAN single point with electric field gradients (4 atoms, 6,912 k-points): 60 s on 4 vCPUs (AMD EPYC).", "r²SCAN single point (4 atoms, 3,456 k-points): 31 s on 4 vCPUs (AMD EPYC).", "Together these used 16 vCPU-minutes."]}}